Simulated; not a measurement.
{"formula": "SiS2", "space_group": "P2_1/c", "property": "surface energy and band edges", "of": {"face": "(0 0 1)", "termination": "2 S, with S at 0.12 Å beneath it as cut"}, "method": {"name": "r²SCAN+rVV10 on a slab, with HSE06 for the band edges that are marked so", "program": "dft", "known_error": "In our tests on ten faces, ionisation energies were on average 0.4 eV off in HSE06 and 0.8 in r²SCAN, and up to 1.1 and 1.7 too low (MgO), and seven faces' affinities 0.3 and 0.4 eV off on average, and up to 0.9 and 1.2; the surface energy is untested."}, "notes": ["Layers, chains or molecules can stay where the learned potential left them, with forces under the limit, so the outer atoms' moves are unsure.", "The cut breaks no bond between nearest neighbours.", "The slab is bare and stoichiometric. A learned potential (PET-OMat) chose its cut and starting positions, from which r²SCAN+rVV10 relaxed it, with its middle held. A reconstruction may have been missed.", "The remaining notes are on the crystal's structure and ground state.", "A crystal with this formula and space group has been made, but this one began from another, predicted structure, and needn't have the same arrangement of atoms.", "The gap in r²SCAN+rVV10 is typically 20 to 30% too narrow, by our tests."], "values": {"surface_energy_J_per_m2": 0.094, "cleavage_energy_meV_per_A2": 11.7, "ionisation_energy_eV": 6.68, "electron_affinity_eV": 3.24, "ionisation_energy_hse06_eV": 7.1, "electron_affinity_hse06_eV": 2.98, "gap_at_face_eV": 3.44, "tensile_surface_stress_averaged_over_directions_N_per_m": -0.1, "outer_atoms_move_out_from_slab_middle_A": {"S": 0.08}}, "structure": {"cell": {"a": 6.526, "b": 15.585, "c": 11.505, "beta": 90.95}, "sites": [["Si", "4e", 0.1611, 0.1574, 0.2836], ["Si", "4e", 0.1665, 0.5064, 0.2888], ["Si", "4e", 0.3351, 0.1485, 0.7246], ["Si", "4e", 0.3371, 0.6959, 0.219], ["S", "4e", 0.0869, 0.6765, 0.1001], ["S", "4e", 0.1551, 0.032, 0.2091], ["S", "4e", 0.1663, 0.2479, 0.1458], ["S", "4e", 0.223, 0.1064, 0.8891], ["S", "4e", 0.2808, 0.0353, 0.6247], ["S", "4e", 0.3306, 0.6124, 0.3655], ["S", "4e", 0.3439, 0.6752, 0.7807], ["S", "4e", 0.4182, 0.1716, 0.3984]], "relaxed_in": "r²SCAN+rVV10", "starting_structure": "a guess, made by putting other elements into another crystal's structure, and relaxing or resizing it with learned potentials", "slab": {"atoms": 96, "thickness_A": 23.0, "surface_cell": {"a": 6.53, "b": 15.58, "gamma": 90.0}}}, "ground_state": {"method": "r²SCAN+rVV10", "program": "dft", "energy_above_hull_meV_per_atom": 0, "magnetic_order": "none"}, "run_times": {"this_property": ["The learned potential PET-OMat, first guess at the structure, which DFT may not use (48 atoms): 14 s on 4 vCPUs (Intel Xeon).", "The learned potential PET-OMat, screening and relaxations of candidate slabs, 2 runs: 11 min (at most 128 atoms, 6 faces) and 16 min (at most 200 atoms, 7 faces) on 16 vCPUs (AMD EPYC).", "r²SCAN+rVV10 relaxation in a fixed cell, 2 runs (6 k-points, cell with vacuum): 23 s (48 atoms, 5 steps) and 31 s (96 atoms, 2 steps) on 16 vCPUs (AMD EPYC).", "r²SCAN+rVV10 single point, 4 runs: from 8 s (48 atoms, 2 k-points, cell with vacuum) to 44 s (96 atoms, 8 k-points, cell with vacuum) on 16 vCPUs, summing to 86 s.", "r²SCAN+rVV10 single point with band energies, 3 runs: from 7 s (48 atoms, 6 k-points, bands at 1 k-point) to 87 s (96 atoms, 8 k-points, bands at 17 k-points, cell with vacuum) on 16 vCPUs (AMD EPYC), summing to 1.7 min.", "HSE06 single point with band energies (48 atoms, 4 k-points, bands at 2 k-points): 25 s on 32 vCPUs (AMD EPYC).", "HSE06 single point (48 atoms, 2 k-points, cell with vacuum): 35 s on 16 vCPUs (Intel Xeon).", "Together these used 8.6 vCPU-hours."]}}